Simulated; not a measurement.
{"formula": "K2Mg(CO3)2", "space_group": "R-3m", "property": "spin–orbit splittings at the band edges", "method": {"name": "r²SCAN with spin–orbit coupling", "program": "dft", "known_error": "In our tests on 11 semiconductors with no atom heavier than tellurium, r²SCAN's split-off energies were typically 5% under the measured ones (in Carrier and Wei, arXiv:cond-mat/0403409), while its gaps are usually too narrow, and its spin splittings have had only one test against measurement (Sakano et al., arXiv:1205.3005)."}, "notes": ["The bands, and so the gap, were made self-consistent with spin–orbit coupling, with no atom moved.", "The crystal has an inversion, which with time reversal keeps every level twofold, so no band's spins are split.", "The remaining notes are on the crystal's structure and ground state.", "The gap in r²SCAN is typically 20 to 30% too narrow, by our tests."], "structure": {"cell": {"a": 5.154, "c": 17.183}, "sites": [["K", "6c", 0, 0, 0.2103], ["Mg", "3a", 0, 0, 0], ["C", "6c", 0, 0, 0.404], ["O", "18h", 0.1443, 0.8557, 0.5947]], "relaxed_in": "r²SCAN", "starting_structure": "a calculated one from the Materials Project"}, "values": {"r²SCAN_gap_without_the_coupling_eV": 4.9, "r²SCAN_gap_with_the_coupling_eV": 4.9, "valence_top_at": "Γ", "conduction_bottom_at": "Γ", "valence_spin_splitting_meV": 0, "valence_spin_splitting_coefficient_α_eV_Å": 0, "conduction_spin_splitting_meV": 0, "conduction_spin_splitting_coefficient_α_eV_Å": 0}, "ground_state": {"method": "r²SCAN", "program": "dft", "energy_above_hull_meV_per_atom": 0, "magnetic_order": "none"}, "notes_on_the_results": {"notes": ["Without the coupling, neither edge is a threefold level that lies clear of the other bands, so no split-off energy is given.", "The remaining notes are on the crystal's structure and ground state.", "The crystal's relaxation began in space group C2/m with 11 atoms in the primitive cell, and ended within 0.03 Å of the higher symmetry of space group R-3m."]}, "run_times": {"this_property": ["r²SCAN+SOC single point with band energies (11 atoms, 72 k-points, with a search for the band edges over many further k-points): 8 s on 16 vCPUs (AMD EPYC)."]}}